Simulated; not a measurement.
{"formula": "Hf3Zr2Sn", "space_group": "Cmmm", "property": "orbital make-up of the electronic states", "method": {"name": "r²SCAN, with Löwdin's projections of the states", "program": "our DFT code", "known_error": "In our tests on 61 crystals, our DFT code and VASP agreed within 0.05 eV on a centre and 1 point on a share nine times in ten, but another choice of orbitals often changes a share by 10 to 60% of itself, and typically moves a centre by 0.1 eV, or by 0.3 for an early metal's d and 0.7 for a metal's p."}, "notes": ["Our DFT code projects the states on free atoms' orbitals, made orthogonal by Löwdin's method, and our own script averages over energy, so counts and shares are approximate.", "A shell's centre is the mean energy of the middle 80% of its filled states, over all its element's atoms, and its marks are the means around their 10% and 90% points. Its count includes its share of the bonds, so a formally empty shell has one too.", "Energies are from the Fermi level, and states are counted down to −17 eV. A shell may have gaps between its marks, so its centre is a mean and needn't be a level. Weight in a distant band can pull a mark far out, and the centre too.", "Densities of states are of both spins, and are converged to about 5%, except beside narrow peaks and in dips. Those at the Fermi level are averaged over about 0.1 eV, so beside a steep edge they take in its tail.", "The rest of the states lies in shells that aren't named, such as most elements' outer s, or in no orbital, as between the atoms. Most metals' empty p shells aren't projected on, so their neighbours' counts and shares take in part of that weight.", "These states are calculated without spin–orbit coupling, which would split Hf 5d and Sn 5p."], "structure": {"cell": {"a": 4.369, "b": 14.179, "c": 4.312}, "sites": [["Hf", "2a", 0, 0, 0], ["Hf", "4i", 0, 0.3324, 0], ["Zr", "4j", 0, 0.1688, 0.5], ["Sn", "2c", 0.5, 0, 0.5]], "relaxed_in": "r²SCAN", "starting_structure": "a calculated one from the Alexandria database"}, "values": {"filled_shells": {"Hf 5d": {"electrons_per_atom": 3.0, "centre_eV": -1.55, "lower_mark_eV": -3.8, "upper_mark_eV": -0.3}, "Zr 4d": {"electrons_per_atom": 3.2, "centre_eV": -1.47, "lower_mark_eV": -3.4, "upper_mark_eV": -0.3}, "Sn 5s": {"electrons_per_atom": 1.3, "centre_eV": -8.21, "lower_mark_eV": -9.0, "upper_mark_eV": -5.6}, "Sn 5p": {"electrons_per_atom": 3.1, "centre_eV": -3.02, "lower_mark_eV": -4.9, "upper_mark_eV": -1.0}}, "states_at_the_fermi_level_per_eV_per_atom": 0.66, "mean_states_per_eV_per_atom_in_ranges_from_the_fermi_level": {"−1.5 to 0 eV": 0.99, "−0.3 to 0 eV": 1.05, "0 to 0.3 eV": 0.82, "0 to 1.5 eV": 0.9}, "shares_at_the_fermi_level_percent": {"Hf 5d": 51, "Zr 4d": 32, "Sn 5p": 5, "the rest": 11}, "states_at_the_fermi_level_per_eV_per_atom_of_its_element": {"Hf 5d": 0.67, "Zr 4d": 0.64, "Sn 5s": 0.012, "Sn 5p": 0.21}}, "ground_state": {"method": "r²SCAN", "program": "our DFT code", "energy_above_hull_meV_per_atom": 91, "magnetic_order": "none"}, "notes_on_the_results": {"notes": ["Within 1.5 eV of the Fermi level the density of states, per eV and atom and averaged over about 0.1 eV, is highest (1.39) at +0.85 eV. It stays above half of that from +0.12 to +1.23 eV. Within 1.5 eV of the Fermi level it is lowest (0.43) at +1.45 eV."]}, "run_times": {"this_property": ["Our DFT code, r²SCAN single point with density of states (6 atoms, 648 k-points, 3,840-point k-mesh for the density of states): 22 s on 16 vCPUs (AMD EPYC)."]}}